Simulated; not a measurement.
{"formula": "Hf2Ta2Al3", "space_group": "P6/mmm", "property": "surface energy and work function", "of": {"face": "(1 0 -1 1)", "termination": "half a plane of Al, with Ta at 0.82 Å beneath it as cut"}, "method": {"name": "r²SCAN on a slab", "program": "dft", "known_error": "In our r²SCAN tests, work functions were 0.2 eV too low on average and up to 0.7 (37 faces of 16 crystals), and five elements' mean surface energies within 21% of measurement; compounds' are untested."}, "notes": ["The surface stress is rough: in our test on one face of a metal, it went from 0.8 to 1.9 N/m with the mesh and the thickness.", "The cut leaves half of one plane on each side, and a face that ends in a whole plane can have very different values.", "The cut breaks 16.6 Hf–Al (3.04 Å), 16.6 Hf–Ta (3.26 Å), 11.1 Ta–Al (2.95 Å), 5.5 Al–Al (2.60 Å), 2.8 Hf–Hf (3.00 Å) and 2.8 Ta–Ta (2.51 Å) bonds per nm², for the two new faces together.", "The slab is bare and stoichiometric. A learned potential (PET-OMat) chose its cut and starting positions, from which r²SCAN relaxed it. A reconstruction may have been missed, and no other thickness was tried.", "The values leave out spin–orbit coupling."], "values": {"surface_energy_J_per_m2": 2.42, "work_function_eV": 4.04, "tensile_surface_stress_averaged_over_directions_N_per_m": 2.5, "outer_atoms_move_out_from_slab_middle_A": {"Al": -0.06}}, "structure": {"cell": {"a": 5.205, "c": 5.289}, "sites": [["Hf", "2c", "1/3", "2/3", 0], ["Ta", "2e", 0, 0, 0.2377], ["Al", "3g", 0.5, 0, 0.5]], "relaxed_in": "r²SCAN", "starting_structure": "a calculated one, made by putting other elements into a structure from the Materials Project or the Crystallography Open Database and relaxing it with the learned potential PET-OMat", "slab": {"atoms": 56, "thickness_A": 13.7, "surface_cell": {"a": 5.2, "b": 13.9, "gamma": 90.0}}}, "ground_state": {"method": "r²SCAN", "program": "dft", "energy_above_hull_meV_per_atom": 0, "magnetic_order": "none"}, "notes_on_the_results": {"notes": ["Another cut of this face gives 2.44 J/m², as the mean of its two sides."]}, "run_times": {"this_property": ["The learned potential PET-OMat, first guess at the structure, which DFT may not use (7 atoms): 8 s on 4 vCPUs (Intel Xeon).", "The learned potential PET-OMat, screening and relaxations of candidate slabs, 3 runs (at most 112 atoms): from 53 s (1 face) to 2.6 min (12 faces) on 16 vCPUs (AMD EPYC), summing to 4.4 min.", "r²SCAN relaxation in a fixed cell, 2 runs (21 atoms, 49 k-points, cell with vacuum, 5 steps): 25 s to 2.0 min each on 4 vCPUs.", "r²SCAN relaxation in a fixed cell (42 atoms, 25 k-points, cell with vacuum, 5 steps): 88 s on 16 vCPUs (AMD EPYC).", "r²SCAN single point, 6 runs: from 9 s (7 atoms, 1,573 k-points) to 4.1 min (42 atoms, 64 k-points, cell with vacuum) on 4 vCPUs, summing to 7.4 min.", "r²SCAN relaxation in a fixed cell, 2 runs (cell with vacuum): 57 s (56 atoms, 21 k-points, 5 steps) and 61 s (28 atoms, 49 k-points, 6 steps) on 16 vCPUs (AMD EPYC).", "r²SCAN single point, 3 runs: from 47 s (14 atoms, 836 k-points) to 2.1 min (56 atoms, 44 k-points, cell with vacuum) on 16 vCPUs, summing to 3.9 min.", "r²SCAN single point (7 atoms, 2,299 k-points): 3.5 min on 4 vCPUs (Intel Xeon).", "Together these used 4.0 vCPU-hours.", "These runs were for 5 cuts of its faces together."]}}